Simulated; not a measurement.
{"formula": "RbAu2In2", "space_group": "C2/m", "property": "orbital make-up of the electronic states", "method": {"name": "r²SCAN, with Löwdin's projections of the states", "program": "our DFT code", "known_error": "In our tests on 61 crystals, our DFT code and VASP agreed within 0.05 eV on a centre and 1 point on a share nine times in ten, but another choice of orbitals often changes a share by 10 to 60% of itself, and typically moves a centre by 0.1 eV, or by 0.3 for an early metal's d and 0.7 for a metal's p."}, "notes": ["Our DFT code projects the states on free atoms' orbitals, made orthogonal by Löwdin's method, and our own script averages over energy, so counts and shares are approximate.", "A shell's centre is the mean energy of the middle 80% of its filled states, over all its element's atoms, and its marks are the means around their 10% and 90% points. Its count includes its share of the bonds, so a formally empty shell has one too.", "Energies are from the Fermi level, and states are counted down to −12 eV, or −17 for Rb 4p, In 5s and In 5p. A shell may have gaps between its marks, so its centre is a mean and needn't be a level. Weight in a distant band can pull a mark far out, and the centre too.", "Densities of states are of both spins, and are converged to about 5%, except beside narrow peaks and in dips. Those at the Fermi level are averaged over about 0.1 eV, so beside a steep edge they take in its tail.", "The empty d shell of Rb isn't projected on, though those of Ca, Sr and Ba are. So the other atoms' figures take in part of that weight, and can read up to about a fifth higher than they would beside one of those three.", "The rest of the states lies in shells that aren't named, such as most elements' outer s, or in no orbital, as between the atoms. Most metals' empty p shells aren't projected on, so their neighbours' counts and shares take in part of that weight.", "These states are calculated without spin–orbit coupling, which would split Au 5d, In 5p and Rb 4p."], "structure": {"cell": {"a": 11.59, "b": 4.833, "c": 5.251, "beta": 109.58}, "sites": [["Rb", "2a", 0, 0, 0], ["Au", "4i", 0.2549, 0, 0.8349], ["In", "4i", 0.3497, 0, 0.4089]], "relaxed_in": "r²SCAN", "starting_structure": "a calculated one from the Alexandria database"}, "values": {"filled_shells": {"Rb 4p": {"electrons_per_atom": 6.0, "centre_eV": -12.02, "lower_mark_eV": -12.1, "upper_mark_eV": -11.9}, "Au 5d": {"electrons_per_atom": 9.7, "centre_eV": -4.58, "lower_mark_eV": -5.7, "upper_mark_eV": -3.6}, "In 5s": {"electrons_per_atom": 1.5, "centre_eV": -5.23, "lower_mark_eV": -7.7, "upper_mark_eV": -1.2}, "In 5p": {"electrons_per_atom": 2.1, "centre_eV": -2.75, "lower_mark_eV": -6.4, "upper_mark_eV": -0.4}}, "states_at_the_fermi_level_per_eV_per_atom": 0.33, "mean_states_per_eV_per_atom_in_ranges_from_the_fermi_level": {"−1.5 to 0 eV": 0.33, "−0.3 to 0 eV": 0.37, "0 to 0.3 eV": 0.31, "0 to 1.5 eV": 0.41}, "shares_at_the_fermi_level_percent": {"In 5p": 63, "In 5s": 13, "Au 5d": 8, "the rest": 16}, "states_at_the_fermi_level_per_eV_per_atom_of_its_element": {"Au 5d": 0.064, "In 5s": 0.11, "In 5p": 0.53}}, "ground_state": {"method": "r²SCAN", "program": "our DFT code", "energy_above_hull_meV_per_atom": 9, "magnetic_order": "none"}, "notes_on_the_results": {"notes": ["Within 1.5 eV of the Fermi level the density of states, per eV and atom and averaged over about 0.1 eV, is highest (0.50) at +0.55 eV. Within 1.5 eV of the Fermi level it is lowest (0.21) at −1.40 eV."]}, "run_times": {"this_property": ["Our DFT code, r²SCAN single point with density of states (5 atoms, 448 k-points, 2,925-point k-mesh for the density of states): 13 s on 16 vCPUs (AMD EPYC)."]}}